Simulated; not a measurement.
{"formula": "K6Na3GaP4", "space_group": "P6_3/mmc", "property": "electric field gradients and quadrupole couplings", "method": {"name": "r²SCAN+rVV10", "program": "dft", "known_error": "In our tests on 74 crystals, 83 quadrupole couplings of various elements lay typically 10% from the measured ones, and within 25% four times in five, though small ones can be far off."}, "notes": ["The gradients are for atoms at rest. Vzz is the tensor's principal value of largest size. A coupling is the size of eQVzz/h, for the isotope's tabulated quadrupole moment Q (Stone, IAEA, INDC(NDS)-0833, 2021). A site's number counts its element's sites in the structure's order.", "The remaining notes are on the crystal's structure and ground state.", "The gap in r²SCAN+rVV10 is typically 20 to 30% too narrow, by our tests."], "caution": "Some of these results are doubtful; see the notes after them.", "values": {"sites": {"K": {"Vzz_1e21_V_per_m2": 1.88, "asymmetry": 0.02, "isotope": "39K", "quadrupole_coupling_size_MHz": 2.73, "highest_NQR_line_MHz": 1.37}, "Na": {"Vzz_1e21_V_per_m2": -0.76, "asymmetry": 0.36, "isotope": "23Na", "quadrupole_coupling_size_MHz": 1.9, "highest_NQR_line_MHz": 0.972}, "Ga": {"Vzz_1e21_V_per_m2": 15.0, "asymmetry": 0.0, "Vzz_axis": "along c", "isotope": "69Ga", "quadrupole_coupling_size_MHz": 62.0, "highest_NQR_line_MHz": 31.0}, "P1": {"Vzz_1e21_V_per_m2": 2.05, "asymmetry": 0.0}, "P2": {"Vzz_1e21_V_per_m2": 4.07, "asymmetry": 0.85}}}, "structure": {"cell": {"a": 9.316, "c": 9.767}, "sites": [["K", "12k", 0.2081, 0.4162, 0.545], ["Na", "6h", 0.1183, 0.2366, 0.25], ["Ga", "2c", "1/3", "2/3", 0.25], ["P", "2a", 0, 0, 0], ["P", "6h", 0.477, 0.954, 0.25]], "relaxed_in": "r²SCAN+rVV10", "starting_structure": "a guess, made by putting other elements into another crystal's structure, and relaxing or resizing it with learned potentials"}, "ground_state": {"method": "r²SCAN+rVV10", "program": "dft", "energy_above_hull_meV_per_atom": 0, "magnetic_order": "none"}, "notes_on_the_results": {"notes": ["By Löwdin's projections, Ga's p orbital along the axis of Vzz holds 0.71 electrons, and the two across it 0.74 each on average. These counts move charge from anions to cations, so they compare only between sites with like neighbours, and to about 0.03 electron. In our tests an imbalance of under 0.2 electron followed the gradient poorly.", "Where the asymmetry is near 1, Vzz's sign and axis say little."]}, "run_times": {"this_property": ["r²SCAN+rVV10 single point with electric field gradients (28 atoms, 4×4×4 k-mesh): 9 s on 16 vCPUs (Intel Xeon).", "r²SCAN+rVV10 single point (28 atoms, 4×4×4 k-mesh): 20 s on 16 vCPUs (Intel Xeon).", "Together these used 7.7 vCPU-minutes."]}}